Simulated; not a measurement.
{"formula": "Zn2TeSe", "space_group": "P3m1", "property": "self-trapping of a carrier as a small polaron", "of": {"carrier": "hole"}, "method": {"name": "r²SCAN+rVV10 supercell at one k-point, searched from several distortions in PBEsol, with the carrier's self-interaction avoided by taking its energy from an orbital of the distorted, neutral cell and its forces from a run with a twentieth of it", "program": "VASP 6.6.1, with our DFT code for the permittivities", "known_error": "In 34 cases in oxides and halides, of which only three were free holes, it agreed with measurement on whether a carrier traps itself."}, "notes": ["The values leave out spin–orbit coupling.", "The remaining notes are on the crystal's structure and ground state.", "Without spin–orbit coupling, a narrow gap in r²SCAN+rVV10 of a compound of Sb, Te, Hg or Tl can be too wide as well as too narrow.", "With spin–orbit coupling a gap in r²SCAN+rVV10 is usually too narrow, so it needn't be nearer the real one than the gap without."], "caution": "The crystal's structure or ground state is in some doubt; see the notes after the results.", "values": {"trapping_energy_eV": 0.0}, "structure": {"cell": {"a": 4.139, "c": 6.809}, "sites": [["Zn", "1a", 0, 0, 0], ["Zn", "1b", "1/3", "2/3", 0.4679], ["Te", "1a", 0, 0, 0.613], ["Se", "1b", "1/3", "2/3", 0.1092]], "relaxed_in": "r²SCAN+rVV10", "starting_structure": "a calculated one from the Alexandria database"}, "ground_state": {"method": "r²SCAN+rVV10", "program": "our DFT code", "energy_above_hull_meV_per_atom": 36, "magnetic_order": "none"}, "notes_on_the_results": {"notes": ["The supercell has 48 atoms, and its images lie 10.7 Å apart. In that cell, at one mean-value k-point, away from Γ, VASP relaxed six starting distortions with PBEsol, in which none bound the hole, and then the likeliest of them with r²SCAN+rVV10. In r²SCAN+rVV10, at that k-point, the undistorted cell's highest filled orbital is 65% on Te, 22% on Zn and 13% on Se, counting only what lies within spheres about the atoms.", "No self-trapped hole was found. From the likeliest starting structure it spread too far to count as localised in both functionals, even when the forces that it exerts on the atoms were artificially increased. So the trapping energy is given as 0. A large polaron, wider than the cell, isn't ruled out.", "A starting distortion around a single atom was calculated for Te, Zn and Se. The valence-band top is mixed with Zn's 3d levels, which r²SCAN+rVV10 puts too high. That favours a free hole, so a hole that would trap itself may have been missed.", "The remaining notes are on the crystal's structure and ground state.", "Another structure of this formula, one from Alexandria in space group I-42d, lies 22 meV per atom below the crystal."]}, "run_times": {"this_property": ["Our DFT code, r²SCAN single point, 2 runs (4 atoms): 5 s (144 k-points) and 7 s (450 k-points) on 4 vCPUs (AMD EPYC).", "Our DFT code, r²SCAN single point with band energies, 2 runs (4 atoms, 144 k-points): 5 s (bands at 4 k-points) and 9 s (bands at 82 k-points) on 4 vCPUs (AMD EPYC).", "Our DFT code, r²SCAN DFPT Γ-point phonons, permittivity and Born charges with their ground state (4 atoms, 288 k-points, 972-point k-mesh for the density and further k-points of its own for the field's response): 25 s on 16 vCPUs (AMD EPYC)."]}}